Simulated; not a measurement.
{"formula": "Na3MnH7", "space_group": "Fmm2", "property": "refractive index and optical absorption", "method": {"name": "r²SCAN by independent particles, moved to HSE06's gap, without excitons, local fields, phonons or spin–orbit coupling", "program": "dft", "known_error": "We have no test on magnets, and in our tests on 54 other crystals with direct gaps over 1.2 eV, it missed the refractive index measured below the gap by 3% on average."}, "notes": ["The onsets share the error of HSE06's gap. In our tests on 44 magnetic insulators of 3d metals, HSE06 missed the measured gap, mostly an edge of absorption, by 0.7 eV on average, and was usually too wide.", "The remaining notes are on the crystal's structure and ground state.", "r²SCAN can choose the wrong magnetic order, or give one to a crystal that really has none."], "caution": "Some of these results are doubtful; see the notes after them.", "structure": {"cell": {"a": 7.596, "b": 7.692, "c": 7.223}, "sites": [["Na", "4a", 0, 0, 0], ["Na", "8b", 0.25, 0.25, 0.233], ["Mn", "4a", 0, 0, 0.4735], ["H", "4a", 0, 0, 0.6956], ["H", "8c", 0, 0.2152, 0.4726], ["H", "8d", 0.1213, 0, 0.2994], ["H", "8d", 0.2013, 0, 0.5295]], "relaxed_in": "r²SCAN", "starting_structure": "a calculated one from the Alexandria database"}, "values": {"refractive_index_at_long_wavelengths": 1.76, "electronic_permittivity": 3.11, "refractive_index_at_589_nm": 1.8, "refractive_index_at_589_nm_by_polarisation": {"along a": 1.82, "along b": 1.77, "along c": 1.8}, "birefringence_at_long_wavelengths": 0.052, "birefringence_at_589_nm": 0.053, "abbe_number": null, "onset_of_direct_absorption_at_1_per_μm_eV": 3.87, "onset_above_band_gap_eV": 1.17, "onset_of_direct_absorption_at_10_per_μm_eV": 5.92, "direct_absorption_at_589_nm_per_μm": 0, "efficiency_of_an_ideal_solar_cell_0.5_μm_thick_by_direct_absorption_percent": 0.3}, "ground_state": {"method": "r²SCAN", "program": "dft", "energy_above_hull_meV_per_atom": 22, "magnetic_order": "antiferromagnetic"}, "notes_on_the_results": {"notes": ["Every transition is moved up by 1.98 eV, which makes the least direct gap 2.72 eV, as in HSE06. The band gap in HSE06 is 2.70 eV, and without phonons nothing is absorbed between the two.", "The transition across r²SCAN's least direct gap is forbidden or nearly so: its Kane energy 2|p|²/m is under 0.01 eV. No transition at that point up to 3.0 eV higher has a mean Kane energy of 1 eV.", "Direct absorption that is under 1 per μm, but can still matter in a thick piece, begins at the least direct gap of 2.72 eV.", "Some polarisation reaches 1 per μm at 3.78 eV, and at 5.59 eV all of them do, a spread of 1.81 eV. By axis, it is first reached at 3.86 eV along a, 3.78 eV along b and 5.52 eV along c. In between, the strongest absorption falls back to 1.3 per μm, at 4.15 eV.", "Up to 10 eV, the mean ε₂, smoothed by 0.1 eV, has a peak of 8.0 at 7.9 eV.", "The mean index rises by 0.0255 from 656 to 486 nm, for an Abbe number of 31.3, which doesn't count, since the crystal absorbs at or near those wavelengths.", "Sunlight (AM1.5G) offers 4.0 mA/cm² above the band gap of 2.70 eV, of which a film 500 nm thick on a mirror, with no reflection at its front, absorbs 0.1. With only the radiative loss of a perfect absorber with that gap, a film's efficiency would be 0.3%. That is as uncertain as the absorption near the edge.", "The shift exceeds the gap that it corrects, so the strength of the absorption near the edge is uncertain. Where that absorption is strong, the index is uncertain too, even at long wavelengths. In a magnet one shift for all transitions is crude, and those within an ion's own shell, which colour many such crystals, are missing.", "The remaining notes are on the crystal's structure and ground state.", "The crystal lies 22 meV per atom above another structure of this formula, one built by analogy with a form of Na₃RuH₇, in space group P4_2/mnm.", "Without a U, the gap in r²SCAN of a compound with moments on an open d shell can be several times too narrow."]}, "run_times": {"this_property": ["HSE06 single point (22 atoms, 32 k-points, spin-polarised): 35 s on 16 vCPUs (Intel Xeon).", "r²SCAN single point with independent-particle optics (22 atoms, 192 k-points, 48-point k-mesh for the optics, 112 bands, k·p interpolation between the k-points, spin-polarised): 67 s on 16 vCPUs (Intel Xeon).", "r²SCAN single point with independent-particle optics (22 atoms, 192 k-points, 1 k-point for the optics, 37 empty bands, spin-polarised): 38 s on 16 vCPUs (Intel Xeon).", "Together these used 37 vCPU-minutes."]}}